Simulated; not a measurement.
{"formula": "Rb3MnCl6", "space_group": "P2_1/c", "property": "band gap", "method": {"name": "HSE06, without phonons or spin–orbit coupling", "program": "dft", "known_error": "In our tests on 44 magnetic insulators of 3d metals, HSE06 missed the measured gap, mostly an edge of absorption, by 0.7 eV on average, and was usually too wide."}, "notes": ["The least direct gap is taken within one spin.", "HSE06's band edges were sought on its k-mesh, at points where the ground state's bands lie at or near their edges, and where its own levels pointed to a narrower gap. So a place that symmetry doesn't fix is usually taken from those bands, and is only rough.", "Coordinates of k are in the reciprocal axes of the conventional cell.", "The remaining notes are on the crystal's structure and ground state.", "r²SCAN+U+rVV10 can choose the wrong magnetic order, or give one to a crystal that really has none."], "caution": "The crystal's structure or ground state is in some doubt; see the notes after the results.", "values": {"band_gap_eV": 1.74, "gap_type": "indirect", "valence_top_at": "zone-boundary point k = (0.5, 0, −1)", "conduction_bottom_at": "Γ", "least_direct_gap_eV": 1.81, "least_direct_gap_at": "near k = (0.24, 0.22, −0.25)", "sizes_of_the_largest_moments_within_atomic_spheres_μB": {"Mn": 3.75}}, "structure": {"cell": {"a": 7.193, "b": 8.042, "c": 12.76, "beta": 124.82}, "sites": [["Rb", "2a", 0, 0, 0], ["Rb", "4e", 0.2886, 0.0811, 0.7559], ["Mn", "2d", 0.5, 0, 0.5], ["Cl", "4e", 0.1949, 0.0327, 0.2901], ["Cl", "4e", 0.2668, 0.6519, 0.039], ["Cl", "4e", 0.3987, 0.2249, 0.06]], "relaxed_in": "r²SCAN+U+rVV10 (U = 1.7 eV on Mn)", "starting_structure": "a calculated one from the Alexandria database"}, "ground_state": {"method": "r²SCAN+U+rVV10", "program": "dft", "energy_above_hull_meV_per_atom": 43, "band_gap_eV": 0.63, "magnetic_order": "ferromagnetic", "kind_of_order_is_decided_in_this_method": false}, "notes_on_the_results": {"notes": ["Both edges belong to the majority spin.", "The remaining notes are on the crystal's structure and ground state.", "The magnetic order is undecided, since the lowest states are too close to rank with confidence. The spins lie 7.2 Å or more apart and hardly couple, so they would be paramagnetic at all but the lowest temperatures."]}, "run_times": {"this_property": ["HSE06 single point with band energies (20 atoms, 12 k-points, bands at 9 k-points, spin-polarised): 64 s on 16 vCPUs (AMD EPYC)."]}}